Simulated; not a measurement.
{"step": "SiH3CH3* → CH3* + SiH3*", "covered_by": "Cl*, 11 in the cell, or 9.5 a nm²", "face": "NiSi₂(111)", "about": "Part of a network of reactions for the thermal atomic layer deposition of NiSi2 on itself. The slab was cut from the crystal at rev-vdW-DF2's lattice (a = 5.437 Å), and is 10.9 Å thick, with its lowest 50% of atoms held and Si outermost. In rev-vdW-DF2 it had the lowest surface energy of 18 endings of 9 low-index faces that aren't polar, each in its smallest cell, at chemical potentials midway between those of the film's equilibria with its two neighbouring solids. In rev-vdW-DF2's tests of this slab with Cl, CO and an adatom, a finer k-mesh than the energies' moved an energy of adsorption by up to 0.02 eV (2.5%), a wider cell (where the site was the same) by 0.009 eV (1.1%), and more held layers by 0.01 eV (1.2%), where the percentages are of those energies' mean size.", "method": "Plane-wave PAW DFT in our DFT code. rev-vdW-DF2 made the structures and vibrations, from starts that learned potentials proposed, and r²SCAN+rVV10, optB88-vdW and RPBE are single points on those structures. optB88-vdW is close kin to rev-vdW-DF2, so their agreement shows little. RPBE has no dispersion, so it binds large fragments too weakly, to the slab and to each other. A star marks what is adsorbed. Energies are electronic, with no zero-point energy unless they say so. PET-MAD ran with D3 dispersion. The slab is Ni36Si72, with its lowest 54 atoms held, in a cell of 1.15 nm² by 30 Å, with a dipole correction. Its k-mesh is 2×2 shifted for structures and 3×3 shifted for energies, which are extrapolated from a Gaussian smearing of 0.2 eV. Each energy had a search for lower electronic states. rev-vdW-DF2's also tested for a magnet, and the other methods have spin only where it found one. In a bond or a structure the slab's atoms are marked (s) and the layer's (l), and z is from the slab's highest atom under the layer alone. Atoms count as bonded within 1.22 times the sum of their covalent radii plus 0.1 Å, and hollows of different stacking aren't told apart. Wavenumbers are with the slab held still, so by the reduced mass the stretch of a bond to one of its atoms is too low, by up to about half where that atom is much the lighter. The layer is held still too, so the stretch of a heavy atom's bond to one of its light atoms can be several times too low. The layer's copies are spectators, and whatever the equation names is added to them. Every structure has that same count, which stay whole on the slab but are arranged anew, and its energy is taken against the layer alone, as its own search arranged it, which needn't be the lowest way. What is added can squeeze the spectators into the rest of a small cell, which can cost more than on a wide face at this coverage. Only a metal atom that is added, bare or in a complex, may bond to spectators, and not if one of its ligands is their like. Any other bond to one counts as another species, and so as another step. Whether such a layer would form, or last at a process's temperature, isn't tested here. Each reactant and product is at its lowest found, in a cell of its own with the whole layer. But SiH3CH3* was sought by landing the free molecule, so a lower form may lie behind a barrier. A path may pass through such a form, and the values still count from the given one.", "the_layer_alone_in_rev-vdW-DF2": {"copies_by_their_bonds": {"Cl to 1 Si": 9, "Cl to 1 Ni and 1 Si": 2}, "it_rebuilds_the_face": "It moves atoms of the slab by up to about 1.1 Å."}, "search": "The learned potential PET-MAD began 18 scans and 40 guesses with the bonds half made, tried tops in 112 further arrangements of the spectators, and refined the lowest. DFT tried 1 of its lowest paths, and a lower one may exist. Moves between sites, of the spectators too, are taken to be faster than the step.", "known_errors": ["Against 15 barriers of small molecules on Ru, Rh, Ir and NiAl, derived from measurements (three are those of functionals that match molecular beams, one of them RPBE), the mean absolute error was 0.41 eV (46% of the mean size) in rev-vdW-DF2, 0.50 (55%) in r²SCAN+rVV10, 0.35 (39%) in optB88-vdW and 0.16 (18%) in RPBE. On average rev-vdW-DF2 put the 7 from the gas 0.56 eV (77%) too low, the 5 splittings on the surface 0.29 eV (31%) too low and the 3 recombinations 0.28 eV (22%) too high. In rev-vdW-DF2, 29 differences between them of over 0.2 eV (0.87 on average) were 58% off, and 86% had the right sign. So rev-vdW-DF2 missed our pass mark (0.2 eV and 25%, with differences under 50% off and 85% right in sign). RPBE met it. Trends between faces are barely tested. No measured case had a halogen, a precursor or a large ligand, or was on Mo or a silicide.", "That check is of clean faces. Among spectators only two values were checked, water's binding among O on Ru and CO's barrier to burning among O on Rh (with 0.44 of a layer, against the measured 0.5), and the mean absolute error was 0.18 eV (20% of the mean size) in rev-vdW-DF2, 0.33 (37%) in r²SCAN+rVV10, 0.18 (21%) in optB88-vdW and 0.27 (30%) in RPBE. These are too few for a pass.", "A lower arrangement may exist. A fragment that is no step's reactant has seldom had such a start.", "Of 161 random states and tops on covered faces, a search twice as long from another seed found one lower by over 0.1 eV for 29 (18%), by 1.12 eV at most, and only a higher one for 25. It found one for 1 of the 2 that had none.", "In 14 random cases with no spin in the narrower cells, VASP's r²SCAN+rVV10 gave the saddles' heights over their two ends within 0.008 eV of this program's on average (1.0% of their mean size), and 0.04 eV at worst."], "outcome": "The top is a saddle that was converged on DFT's forces, with a negative curvature along its mode. DFT relaxations from its two sides gave the structures before and after it. Those could stop at 0.05 eV/Å, so either may be a shelf and no true minimum.", "top_above_the_reactants_eV": {"covered": {"rev-vdW-DF2": 3.04, "r²SCAN+rVV10": 3.36, "optB88-vdW": 3.06, "RPBE": 4.33, "range": "1.29 eV, 37% of their mean size (0.32 eV without RPBE)"}, "clean": {"rev-vdW-DF2": 1.59, "r²SCAN+rVV10": 1.58, "optB88-vdW": 1.68, "RPBE": 1.82}}, "top_above_the_free_molecule_eV": {"covered": {"rev-vdW-DF2": 2.8, "r²SCAN+rVV10": 3.12, "optB88-vdW": 2.73, "RPBE": 4.46, "range": "1.73 eV, 53% of their mean size (0.39 eV without RPBE)", "signs": "agree"}, "clean": {"rev-vdW-DF2": 1.31, "r²SCAN+rVV10": 1.3, "optB88-vdW": 1.33, "RPBE": 1.96}}, "top_above_the_products_eV": {"covered": {"rev-vdW-DF2": 1.97, "r²SCAN+rVV10": 2.2, "optB88-vdW": 1.96, "RPBE": 1.77, "range": "0.43 eV, 22% of their mean size (0.24 eV without RPBE)"}, "clean": {"rev-vdW-DF2": 2.45, "r²SCAN+rVV10": 2.67, "optB88-vdW": 2.51, "RPBE": 2.49}}, "reaction_energy_eV": {"covered": {"rev-vdW-DF2": 1.07, "r²SCAN+rVV10": 1.15, "optB88-vdW": 1.1, "RPBE": 2.57, "range": "1.50 eV, 102% of their mean size (0.08 eV without RPBE)", "signs": "agree"}, "clean": {"rev-vdW-DF2": -0.86, "r²SCAN+rVV10": -1.09, "optB88-vdW": -0.84, "RPBE": -0.67}}, "rise_of_the_top_from_the_clean_face_eV": {"rev-vdW-DF2": 1.48, "r²SCAN+rVV10": 1.82, "optB88-vdW": 1.4, "RPBE": 2.49, "range": "1.09 eV, 61% of their mean size (0.42 eV without RPBE)", "signs": "agree"}, "rates": {"about": "By transition-state theory, at kT/h over the highest in free energy of the top and the two sides, with no tunnelling, diffusion or count of equivalent paths. Where two fragments meet, a constant is per site, and is to be multiplied by both coverages. The adsorbate's atoms vibrate harmonically on a rigid slab, with imaginary modes and those under 50 cm⁻¹ raised to that, which understates the entropy of what is loosely bound. They leave out the layer's own vibrations and the entropy of its arrangements.", "°C": [200, 300, 400], "forward": {"rev-vdW-DF2_zero_point_change_to_the_top_eV": -0.04, "rev-vdW-DF2_prefactor_over_the_top_at_300_°C_per_s": "5.1e+10", "log10_rate_constant_per_s": {"rev-vdW-DF2": [-21.2, -15.6, -11.7], "r²SCAN+rVV10": [-24.6, -18.4, -14.1], "optB88-vdW": [-21.4, -15.8, -11.9], "RPBE": [-35.0, -27.0, -21.4], "range": [13.8, 11.4, 9.7], "range_without_RPBE": [3.4, 2.8, 2.4]}}, "backward": {"rev-vdW-DF2_zero_point_change_to_the_top_eV": -0.06, "rev-vdW-DF2_prefactor_over_the_top_at_300_°C_per_s": "1.1e+13", "log10_rate_constant_per_s": {"rev-vdW-DF2": [-7.2, -3.7, -1.1], "r²SCAN+rVV10": [-9.8, -5.8, -2.9], "optB88-vdW": [-7.2, -3.6, -1.1], "RPBE": [-5.1, -1.9, 0.3], "range": [4.7, 3.9, 3.2], "range_without_RPBE": [2.6, 2.2, 1.8]}}, "from_the_gas": {"about": "Of an ideal gas that is trapped at every collision, and then either leaves or takes this step, on 15 sites a nm². It assumes a free way to where the path begins, which may be a ready hole in the layer, so the real chance may be orders of magnitude lower.", "collisions_per_site_and_s_at_10_Pa": [12000.0, 11000.0, 10000.0], "log10_chance_per_collision_if_the_way_in_is_free": {"rev-vdW-DF2": [-33.9, -28.5, -24.8], "r²SCAN+rVV10": [-37.3, -31.4, -27.2], "optB88-vdW": [-33.1, -27.9, -24.2], "RPBE": [-51.5, -43.1, -37.2], "range": [18.4, 15.2, 13.0], "range_without_RPBE": [4.2, 3.5, 3.0]}}}, "in_rev-vdW-DF2": {"apart": {"SiH3CH3*": "it lies clear of the slab", "CH3*": "C to 1 Si", "SiH3*": "Si to 1 Si"}, "along_the_path": {"before": {"eV_against_the_top_on_the_structures_mesh": -1.48, "parting_C1–Si5_Å": 1.88, "bonded": "it lies clear of the slab"}, "top": {"eV_against_the_top_on_the_structures_mesh": 0.0, "parting_C1–Si5_Å": 2.77, "bonded": "C to 1 Si"}, "after": {"eV_against_the_top_on_the_structures_mesh": -0.78, "parting_C1–Si5_Å": 3.21, "bonded": "C to 1 Si; Si to 1 Si"}}, "at_the_top": {"bonds_to_the_slab_Å": {"C1–Si(s)": [1.91]}, "own_bonds_Å": {"C1–H2": 1.1, "C1–H3": 1.09, "C1–H4": 1.14, "Si5–H6": 1.48, "Si5–H7": 1.48, "Si5–H8": 1.48}, "bader_charge_e": -0.16, "bader_charges_e": {"C1": -0.69, "H2": 0.07, "H3": 0.09, "H4": -0.08, "Si5": 2.31, "H6": -0.63, "H7": -0.61, "H8": -0.62}, "work_function_eV": {"the_layer_alone": 5.68, "with_it": 4.89}, "wavenumbers_cm-1": "122i 82 101 174 236 268 279 322 439 519 704 775 880 888 921 1104 1276 1362 2183 2233 2251 2481 3025 3103", "to_the_nearest_spectators_Å": ["H3–Cl(l) 2.30", "H2–Cl(l) 2.58", "H7–Cl(l) 2.69"], "structure_Å": "C1 0.00 0.00 1.13; H2 0.61 -0.78 1.60; H3 -0.96 0.10 1.63; H4 0.57 0.98 1.15; Si5 0.73 2.06 2.84; H6 -0.48 1.59 3.55; H7 0.82 3.53 2.70; H8 1.96 1.36 3.28; Si(s) -0.23 -0.24 -0.75; Cl(l) -2.98 -0.95 2.02; Cl(l) 3.12 -0.27 1.29; Cl(l) 2.38 5.58 1.94"}}, "notes": ["In RPBE the reactant lies above the free molecule at this structure, so barriers and rates from that state mean little there."], "notes_on_the_results": {"doubts": ["SiH3CH3*, with the layer, moves an atom of the slab by about 1.06 Å, so it doesn't simply lie on the face as that was cut.", "CH3*, with the layer, moves an atom of the slab by about 1.11 Å, so it doesn't simply lie on the face as that was cut.", "SiH3*, with the layer, moves an atom of the slab by about 1.11 Å, so it doesn't simply lie on the face as that was cut.", "The top, with the layer, moves an atom of the slab by about 1.08 Å, so it doesn't simply lie on the face as that was cut."]}, "run_times": ["a search for a fragment's layers with the learned potential PET-MAD (126 atoms): 3,204 s on 16 vCPUs (AMD EPYC).", "anneals by molecular dynamics, and relaxations with a learned potential, and not DFT (119 atoms): 71 s on one shared H100.", "relaxations with a learned potential, and not DFT (119 atoms): 1 s on one shared H100.", "rev-vdW-DF2 relaxation of a slab in our DFT code, 5 runs (119 atoms): 93 to 293 s each on 16 vCPUs (AMD EPYC, Intel Xeon).", "rev-vdW-DF2 single point on a slab in our DFT code, with a search for lower electronic states, 4 runs (119 to 127 atoms): 76 to 868 s each on 16 vCPUs (AMD EPYC, Intel Xeon).", "a search for a fragment's poses with the learned potential PET-MAD (116 atoms): 370 s on 16 vCPUs (AMD EPYC).", "a search for a step's saddles with the learned potential PET-MAD, 2 runs (116 to 127 atoms): 2,419 to 2,774 s each on 16 vCPUs (AMD EPYC).", "a search for a fragment's poses among spectators with the learned potential PET-MAD (127 atoms): 1,087 s on 16 vCPUs (AMD EPYC).", "rev-vdW-DF2 search for a saddle and its ends in our DFT code, with the learned potential PET-MAD choosing the steps (127 atoms): 1,179 s on 16 vCPUs (Intel Xeon).", "r²SCAN+rVV10 single point on a slab in our DFT code, with a search for lower electronic states, 2 runs (119 to 127 atoms): 258 to 458 s each on 16 vCPUs (AMD EPYC, Intel Xeon).", "optB88-vdW single point on a slab in our DFT code, with a search for lower electronic states, 2 runs (119 to 127 atoms): 74 to 115 s each on 16 vCPUs (AMD EPYC, Intel Xeon).", "RPBE single point on a slab in our DFT code, with a search for lower electronic states, 2 runs (119 to 127 atoms): 58 to 101 s each on 16 vCPUs (AMD EPYC).", "rev-vdW-DF2 force constants of an adsorbate by finite differences in our DFT code, 2 runs (127 atoms): 953 to 1,525 s each on 16 vCPUs (Intel Xeon)."]}